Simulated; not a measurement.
{"formula": "LaMgPdGa2", "space_group": "Imm2", "property": "Bader charges", "method": {"name": "r²SCAN, with Bader's analysis of the density", "program": "our DFT code", "known_error": "In our tests on over 100 crystals, our DFT code's and VASP's mean charges of an element differed by 0.01 e in the median, and by about 0.3 e at most, in perchlorates, where our DFT code's match a calculation with all the electrons."}, "notes": ["Sites are numbered by element in the order of the structure's list, and are given only where an element's atoms differ by 0.05 e or more.", "A Bader charge is not an oxidation state: in a salt it's usually smaller, and in an alloy it also counts how the atoms share the space.", "Our own script averages the atoms' charges, and gives any maximum of the density on a bond between two like atoms of a non-metal or metalloid to those atoms.", "Electrons between the atoms, as in an electride, count as an atom's unless the density has a maximum there."], "structure": {"cell": {"a": 4.26, "b": 4.376, "c": 11.206}, "sites": [["La", "2a", 0, 0, 0], ["Mg", "2b", 0, 0.5, 0.2542], ["Pd", "2a", 0, 0, 0.6216], ["Ga", "2a", 0, 0, 0.3977], ["Ga", "2b", 0, 0.5, 0.7512]], "relaxed_in": "r²SCAN", "starting_structure": "a calculated one from the Alexandria database"}, "values": {"mean_charges_e": {"La": 1.52, "Mg": 1.49, "Pd": -1.54, "Ga": -0.74}, "charges_of_unlike_sites_e": {"Ga1": -1.08, "Ga2": -0.39}, "mean_basin_volumes_Å3": {"La": 23.4, "Mg": 6.7, "Pd": 27.6, "Ga": 23.4}}, "ground_state": {"method": "r²SCAN", "program": "our DFT code", "energy_above_hull_meV_per_atom": 75, "magnetic_order": "none"}, "run_times": {"this_property": ["Our DFT code, r²SCAN single point with Bader charges (5 atoms, 864 k-points): 33 s on 4 vCPUs (AMD EPYC)."]}}